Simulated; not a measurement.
{"formula": "IO2F", "space_group": "P2_12_12_1", "property": "surface energy and band edges", "of": {"face": "(1 0 0)", "termination": "F, with I at 0.85 Å and O at 1.42 Å beneath it as cut"}, "method": {"name": "r²SCAN+rVV10 on a slab, with HSE06 for the band edges that are marked so", "program": "dft", "known_error": "In our tests on ten faces, ionisation energies were on average 0.4 eV off in HSE06 and 0.8 in r²SCAN, and up to 1.1 and 1.7 too low (MgO), and seven faces' affinities 0.3 and 0.4 eV off on average, and up to 0.9 and 1.2; the surface energy is untested."}, "notes": ["Layers, chains or molecules can stay where the learned potential left them, with forces under the limit, so the outer atoms' moves are unsure.", "The cut isn't flat, but goes round some atoms.", "The cut breaks no bond between nearest neighbours.", "The slab is bare and stoichiometric. A learned potential (PET-OMat) chose its cut and starting positions, from which r²SCAN+rVV10 relaxed it, with its middle held. A reconstruction may have been missed.", "The remaining notes are on the crystal's structure and ground state.", "The gap of a halide in r²SCAN+rVV10 is typically 25 to 35% too narrow, by our tests.", "With spin–orbit coupling a gap in r²SCAN+rVV10 is usually too narrow, so it needn't be nearer the real one than the gap without."], "structure": {"cell": {"a": 5.341, "b": 5.613, "c": 7.572}, "sites": [["I", "4a", 0.2092, 0.1071, 0.1677], ["O", "4a", 0.0696, 0.4479, 0.2567], ["O", "4a", 0.1031, 0.1682, 0.9488], ["F", "4a", 0.1313, 0.1793, 0.5808]], "relaxed_in": "r²SCAN+rVV10", "starting_structure": "a measured one from the Crystallography Open Database", "slab": {"atoms": 48, "thickness_A": 16.0, "surface_cell": {"a": 5.61, "b": 7.57, "gamma": 90.0}}}, "values": {"surface_energy_J_per_m2": 0.4, "ionisation_energy_eV": 7.17, "electron_affinity_eV": 3.77, "ionisation_energy_hse06_eV": 7.81, "electron_affinity_hse06_eV": 3.53, "gap_at_face_eV": 3.39, "tensile_surface_stress_averaged_over_directions_N_per_m": 0.1, "outer_atoms_move_out_from_slab_middle_A": {"F": 0.03}}, "ground_state": {"method": "r²SCAN+rVV10", "program": "dft", "energy_above_hull_meV_per_atom": 0, "magnetic_order": "none"}, "notes_on_the_results": {"notes": ["The values leave out spin–orbit coupling, which takes the crystal's gap from 3.39 to 3.10 eV, and can move both band edges.", "The remaining notes are on the crystal's structure and ground state.", "An estimate puts this formula's other structure higher. It rests on a stored DFT result in the DFT code's r²SCAN, shifted by a fit to the scale of the DFT code's r²SCAN+rVV10. Only the shift depends on a structure that a learned potential relaxed."]}, "run_times": {"this_property": ["The learned potential PET-OMat, first guess at the structure, which DFT may not use (16 atoms): 8 s on 4 vCPUs (AMD EPYC).", "The learned potential PET-OMat, screening and relaxations of candidate slabs, 3 runs (at most 128 atoms): from 87 s (1 face) to 15 min (13 faces) on 16 vCPUs (AMD EPYC), summing to 19 min.", "r²SCAN+rVV10 relaxation in a fixed cell, 6 runs (cell with vacuum): from 21 s (32 atoms, 9 k-points, 8 steps) to 47 s (80 atoms, 6 k-points, 7 steps) on 16 vCPUs (AMD EPYC), summing to 2.7 min.", "r²SCAN+rVV10 single point, 7 runs (cell with vacuum): from 13 s (48 atoms, 6 k-points) to 39 s (80 atoms, 12 k-points) on 16 vCPUs (AMD EPYC), summing to 2.4 min.", "r²SCAN+rVV10 single point, 5 runs: from 15 s (16 atoms, 60 k-points) to 29 s (32 atoms, 6 k-points, cell with vacuum) on 4 vCPUs (AMD EPYC), summing to 1.8 min.", "r²SCAN+rVV10 single point with band energies, 3 runs (cell with vacuum): from 45 s (48 atoms, 12 k-points, bands at 22 k-points) to 88 s (80 atoms, 12 k-points, bands at 18 k-points) on 16 vCPUs (AMD EPYC), summing to 3.1 min.", "r²SCAN+rVV10 single point with band energies, 2 runs (16 atoms, bands at 1 k-point): 10 s (24 k-points) and 11 s (32 k-points) on 4 vCPUs (AMD EPYC).", "HSE06 single point with band energies (16 atoms, 24 k-points, bands at 1 k-point): 12 s on 16 vCPUs (AMD EPYC).", "HSE06 single point, 3 runs (cell with vacuum): from 44 s (32 atoms, 9 k-points) to 93 s (48 atoms, 6 k-points) on 16 vCPUs (AMD EPYC), summing to 3.2 min.", "Together these used 8.2 vCPU-hours.", "These runs were for 3 cuts of its faces together."]}}